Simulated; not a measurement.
{"formula": "SrPdAuSn2", "space_group": "P4/nmm", "property": "optical response and colour of a metal", "method": {"name": "r²SCAN", "program": "dft", "known_error": "In our tests on 21 metals, its reflectance near 633 nm missed the measured one by 4 percentage points in the median, but by 19 to 28 in copper, TiN and AuAl₂, and in an earlier test by 38 in VN."}, "notes": ["The spectrum is that of independent particles, without local fields or spin–orbit coupling. The free electrons' damping isn't calculated, but taken as 0.1 eV. The transitions between bands are smeared by 0.1 eV, and their lifetimes, which would smooth peaks and dips, are left out.", "A reflectance is a flat surface's at normal incidence, and the colour is that of its mirror reflection in daylight. They and ε are means over polarisations. The film is free-standing and has that mean ε, and the sunlight is AM1.5G. The sphere is far smaller than the wavelength, and a value for a range is a mean over photon energy.", "r²SCAN puts the filled d bands of Au too high, so any transitions from them begin too low, in a true metal by some tenths of an eV.", "The lowest plasmon is taken as the first energy at which ε₁ rises through zero with an ε₂ under 2, or under 5 if that zero is sharp. The strongest peak of energy loss can lie far higher. Over 8 eV ε₁ often grazes zero, so the plasmon can be many eV wide, and another zero could have counted. Its energy hasn't been tested against measurement."], "values": {"unscreened_plasma_energy_of_free_electrons_eV": 5.27, "least_unscreened_plasma_energy_over_polarisations_eV": 4.24, "polarisation_of_plasmon_and_onset": "across c", "lowest_plasmon_eV": 11.32, "interband_onset_eV": null, "reflectance_percent": {"450 nm": 53, "550 nm": 66, "633 nm": 68, "650 nm": 68}, "permittivity_at_633_nm": {"ε1": -11, "ε2": 15}, "interband_ε2": {"0.5 eV": 50, "0.75 eV": 38, "1 eV": 24, "1.25 eV": 21, "1.5 eV": 22, "2 eV": 14, "3 eV": 4.6, "5 eV": 7.1}, "plasmonic_quality_−ε1/ε2_at_633_nm": 0.75, "colour_CIELAB": {"L*": 85, "a*": -3, "b*": 11, "C*": 12}, "sunlight_absorbed_by_an_opaque_piece_percent": 33, "daylight_through_a_10_nm_film_percent": 35, "width_of_hyperbolic_range_eV": 0.0, "absorption_of_a_small_sphere_in_water_um2_per_um3": {"400 to 700 nm": 31, "700 to 1350 nm": 5.2}, "mean_interband_ε2_from_800_to_2500_nm": 30}, "structure": {"origin_choice": 2, "cell": {"a": 4.722, "c": 10.806}, "sites": [["Sr", "2c", 0.25, 0.25, 0.2444], ["Pd", "2c", 0.25, 0.25, 0.6211], ["Au", "2a", 0.75, 0.25, 0], ["Sn", "2b", 0.75, 0.25, 0.5], ["Sn", "2c", 0.25, 0.25, 0.864]], "relaxed_in": "r²SCAN", "starting_structure": "a calculated one from the Open Quantum Materials Database"}, "ground_state": {"method": "r²SCAN", "program": "dft", "energy_above_hull_meV_per_atom": 22, "magnetic_order": "none"}, "notes_on_the_results": {"notes": ["The free electrons' plasma energy is 5.27 eV (5.7 across c and 4.2 along c). The plasmon is given for light polarised across c, where the crystal conducts best. That polarisation's ε₁ first rises through zero at 3.67 eV, but with an ε₂ of 4.9 that is too damped to count as a plasmon. With such a loss a zero counts only if its width is under a fifth of its energy, and this one's width is 1.90 eV. The lowest zero that is sharp, or has little loss, is the plasmon at 11.32 eV. By axis, the lowest plasmons are: none under 8 eV (a zero at 3.67 eV is too damped) across c and 2.89 eV along c.", "Up to 8 eV, the mean ε₂ of the transitions between bands has a local peak of 7.5 at 4.6 eV. For light polarised across c, the ε₂ of the transitions between bands is already over 1 at 0.3 eV, the lowest energy that is looked at, so no onset is given. A clear window, in which it stays under 1 just above the plasmon, is looked for only where the plasmon lies under 5 eV.", "At 633 nm, depending on the polarisation, it reflects 67% across c and 69% along c, a contrast of 3 points by the unrounded values.", "Between 0.5 and 5 eV, a small sphere of it in water absorbs with its most prominent peak at 3.12 eV, where its cross-section for each volume is 56 μm² per μm³ and ε is −3.0 + 4.7i for the polarisation that absorbs most. By 5 eV that cross-section has risen further, to 68. The sphere's plasmon needs ε₁ near −3.5 and a small ε₂.", "From 2.89 eV to 3.66 eV, ε₁ is negative for one polarisation and positive for another, and that is the widest of several such stretches. But to count as hyperbolic it has to be larger in size than ε₂ in both, and no such range is 0.05 eV wide. Within that stretch it comes nearest at 3.16 eV, where ε is −2.6 + 4.7i across c and 2.6 + 4.9i along c."]}, "run_times": {"this_property": ["r²SCAN single point with independent-particle optics (10 atoms, 256 k-points, 128-point k-mesh for the optics, 166 bands, k·p interpolation between the k-points): 2.2 min on 4 vCPUs (AMD EPYC)."]}}